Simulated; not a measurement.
{"formula": "BaGeO3", "space_group": "P2_12_12_1", "property": "electric field gradients and quadrupole couplings", "method": {"name": "r²SCAN", "program": "dft", "known_error": "In our tests on 74 crystals, 83 quadrupole couplings of various elements lay typically 10% from the measured ones, and within 25% four times in five, though small ones can be far off."}, "notes": ["The gradients are for atoms at rest. Vzz is the tensor's principal value of largest size. A coupling is the size of eQVzz/h, for the isotope's tabulated quadrupole moment Q (Stone, IAEA, INDC(NDS)-0833, 2021). A site's number counts its element's sites in the structure's order.", "The remaining notes are on the crystal's structure and ground state.", "A real form can lie above another if it is made at high pressure or temperature. DFT can also misrank two forms, as r²SCAN puts rutile above anatase, and hcp Co above bcc.", "The gap in r²SCAN is typically 20 to 30% too narrow, by our tests."], "caution": "Some of these results are doubtful; see the notes after them.", "values": {"sites": {"Ba": {"Vzz_1e21_V_per_m2": 9.04, "asymmetry": 0.89, "isotope": "137Ba", "quadrupole_coupling_size_MHz": 51.6, "highest_NQR_line_MHz": 29.0}, "Ge": {"Vzz_1e21_V_per_m2": -11.9, "asymmetry": 0.83, "isotope": "73Ge", "quadrupole_coupling_size_MHz": 56.3, "highest_NQR_line_MHz": 8.84}, "O1": {"Vzz_1e21_V_per_m2": 8.58, "asymmetry": 0.77, "Vzz_axis": "at 25° to its shortest bond (to Ge)", "isotope": "17O", "quadrupole_coupling_size_MHz": 5.31, "highest_NQR_line_MHz": 1.46}, "O2": {"Vzz_1e21_V_per_m2": 9.16, "asymmetry": 0.19, "Vzz_axis": "towards a neighbouring Ge", "isotope": "17O", "quadrupole_coupling_size_MHz": 5.67, "highest_NQR_line_MHz": 1.69}, "O3": {"Vzz_1e21_V_per_m2": 10.0, "asymmetry": 0.08, "Vzz_axis": "towards a neighbouring Ge", "isotope": "17O", "quadrupole_coupling_size_MHz": 6.22, "highest_NQR_line_MHz": 1.86}}}, "structure": {"cell": {"a": 4.625, "b": 5.733, "c": 12.88}, "sites": [["Ba", "4a", 0.2239, 0.1832, 0.3606], ["Ge", "4a", 0.1745, 0.8072, 0.5761], ["O", "4a", 0.2096, 0.2864, 0.9491], ["O", "4a", 0.2371, 0.1025, 0.5884], ["O", "4a", 0.2446, 0.6154, 0.6757]], "relaxed_in": "r²SCAN", "starting_structure": "a calculated one from the Materials Project"}, "ground_state": {"method": "r²SCAN", "program": "dft", "energy_above_hull_meV_per_atom": 15, "magnetic_order": "none"}, "notes_on_the_results": {"notes": ["By Löwdin's projections, O1's p orbital along the axis of Vzz holds 1.53 electrons, and the two across it 1.76 each on average; O2's p orbital along the axis of Vzz holds 1.53 electrons, and the two across it 1.75 each on average; O3's p orbital along the axis of Vzz holds 1.52 electrons, and the two across it 1.76 each on average. These counts move charge from anions to cations, so they compare only between sites with like neighbours, and to about 0.03 electron. They can explain a change of tens of percent in a gradient, but no smaller one.", "Where the asymmetry is near 1, Vzz's sign and axis say little.", "The remaining notes are on the crystal's structure and ground state.", "The crystal lies 15 meV per atom above another structure of this formula, one from OQMD in space group C2/c."]}, "run_times": {"this_property": ["r²SCAN single point with electric field gradients (20 atoms, 120 k-points): 23 s on 4 vCPUs (AMD EPYC).", "r²SCAN single point (20 atoms, 120 k-points): 33 s on 4 vCPUs (AMD EPYC).", "Together these used 3.7 vCPU-minutes."]}}